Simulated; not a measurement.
{"formula": "InNbO4", "space_group": "C2/m", "property": "point defect", "of": {"defect": "N on O's site", "site": ["O", "4i", 0.2468, 0, 0.6472]}, "method": {"name": "r²SCAN supercell at one k-point, searched from several starting structures in PBEsol, relaxed in VASP, given its energies by single points in our DFT code, corrected for its size, and set against HSE06's band edges", "program": "VASP 6.6.1 for the supercells' structures, with our DFT code for their energies, our DFT code for the band edges and the permittivity, and pydefect 0.10.1 for the correction", "known_error": "Twenty-four acceptors' levels were 0.26 eV from measured ones on average, and mostly too deep; formation energies were 0.5 eV off for Schottky and Frenkel pairs, nearly all in halides, and a like calculation of neutral oxygen vacancies was 0.8 eV off. All those tests but the oxygen vacancies' had VASP's energies for the supercells, and not our DFT code's. The cells weren't relaxed again in our DFT code, which would usually change the energies only slightly. A capture's relaxation and emission peak are more sensitive to that."}, "notes": ["The remaining notes are on the crystal's structure and ground state.", "In a wide-gap oxide of Ti, V, Nb, Ta, Mo or W, the gap in r²SCAN is typically 0 to 15% below the measured edge of absorption, by our tests."], "caution": "Some of these results are doubtful; see the notes after them.", "values": {"host_band_gap_eV": 5.05, "stable_charges": null, "transition_levels": [{"charges": "+3/+2", "above_valence_band_eV": null, "below_conduction_band_eV": null}, {"charges": "+2/+1", "above_valence_band_eV": null, "below_conduction_band_eV": null}, {"charges": "+1/-1", "above_valence_band_eV": null, "below_conduction_band_eV": null}], "formation_energy_with_fermi_level_at_valence_band_top_eV": {"+3": null, "+2": null, "+1": null, "0": 3.13, "-1": 4.76}, "formation_energy_with_fermi_level_in_mid_gap_eV": 2.24, "growth_for_these_energies": {"favours_the_defect": "most", "chemical_potentials_from_elements_at_0_K_eV": {"N": -1.03, "O": -3.12}, "in_equilibrium_with": ["elemental In", "N₂ gas at 1000 K and 1 bar", "solid Nb₂O₅ from the Materials Project"]}, "unpaired_electrons": {"+3": null, "+2": null, "+1": 0, "-1": 0}, "capture_of_a_carrier": {"charge_before": 0, "captures": "electron", "zero_phonon_line_eV": 3.42, "relaxation_energy_eV": 1.1, "mean_phonon_energy_meV": 55, "huang_rhys_factor": 19.9, "classical_barrier_to_nonradiative_capture_eV": 1.23, "emission_peak_if_radiative_eV": 2.32, "emission_width_at_300_K_eV": 0.65}}, "structure": {"cell": {"a": 13.252, "b": 3.89, "c": 6.967, "beta": 107.35}, "sites": [["In", "4i", 0.1942, 0, 0.2986], ["Nb", "4i", 0.0985, 0, 0.7177], ["O", "4i", 0.0502, 0, 0.3695], ["O", "4i", 0.1312, 0, 0.9877], ["O", "4i", 0.2468, 0, 0.6472], ["O", "4i", 0.3731, 0, 0.3051]], "relaxed_in": "r²SCAN", "starting_structure": "a calculated one from the Open Quantum Materials Database"}, "ground_state": {"method": "r²SCAN", "program": "our DFT code", "energy_above_hull_meV_per_atom": 45, "magnetic_order": "none"}, "notes_on_the_results": {"notes": ["Charges from +3 to −1 were calculated, in a supercell of 72 atoms whose images lie 9.9 Å apart. There, at one mean-value k-point, away from Γ, VASP relaxed 20 defect structures with PBEsol, and then, with r²SCAN, the best at each charge that the defect held. A relaxation stops, often at its first step in the second functional, once it is predicted to gain under 4 meV more in the first or 8 meV in the second, and that gain is counted. One that runs out of steps may have up to 50 meV left. The size correction (after Kumagai and Oba) uses a static permittivity of 11 to 32 by axis. Of three sites it is on the one that is lowest at a charge of −1, by 0.28 and 0.28 eV in PBEsol. Its other charges were started only there, and on another site its levels may differ. Of the four sites that O has, only three were calculated.", "Aligned by the mean electrostatic potential, HSE06's valence-band top lies 0.71 eV below r²SCAN's, and its conduction-band bottom 0.40 eV above r²SCAN's, whose gap is 3.94 eV with the supercell's settings. Unless it is said below, a deep level stays put while those edges move, so its depth changes by that edge's shift.", "The formation energies and levels are from single points in our DFT code with r²SCAN, at the same k-point, on the structures that VASP relaxed: the perfect cell's and the defect's at charges of +3, +2, +1, 0 and −1. The elements' energies are our DFT code's too, as the chemical potentials are. The structures, the spins, the orbitals that decide which states count and the relaxation that follows a capture are VASP's. So are r²SCAN's own gap and band edges above, and the energy by which the perfect crystal traps a carrier, which therefore compares only roughly with the energies here.", "At a charge of −1, it has 3 In at 2.06 to 2.23 Å and 1 Nb at 2.12 Å, where O had 3 In at 2.09 to 2.32 Å and 1 Nb at 2.16 Å. At a charge of +2, with one unpaired electron and 85% of the atoms' spin on one N and one O, it has 1 O at 1.36 Å, 1 Nb at 2.06 Å and 1 In at 2.10 Å, where O had 3 In at 2.09 to 2.32 Å and 1 Nb at 2.16 Å (of which 2 In are now 3.01 to 3.43 Å away), and lies 1.3 Å off the site. At a charge of +3, it has 2 O at 1.44 Å, where O had 3 In at 2.09 to 2.32 Å and 1 Nb at 2.16 Å (of which 3 In are now 2.48 to 4.26 Å away and 1 Nb is now 2.65 Å away), and lies 1.8 Å off the site, and 2 O atoms have moved 0.8 Å off their sites.", "At a charge of +1 it or the atoms near it can rearrange, but the best such structure that was found misses being stable by 0.48 eV where it comes nearest: it has 1 O at 1.59 Å, 2 In at 2.08 to 2.31 Å and 1 Nb at 2.09 Å, where O had 3 In at 2.09 to 2.32 Å and 1 Nb at 2.16 Å (of which 1 In is now 2.75 Å away), and lies 0.7 Å off the site.", "At a charge of 0 the defect can capture an electron from the conduction-band bottom, which frees 3.42 eV. The atoms then move, by 2.6 amu^½ Å in mass-weighted distance, and give 1.10 eV to phonons, so the emission peaks at 2.32 eV. Of that relaxation, 0.34 eV is the correction for the cell's size, mostly for the ions' polarisation beyond it. The motion and its forces are only those within the cell. By the forces that set off that motion, the phonons' mean energy is 55 meV, and so the Huang–Rhys factor is 20. That makes the band 0.58 eV wide at half its height in the cold, and 0.65 eV at 300 K. The two states' parabolas cross 1.2 eV up, which is the classical barrier to capture without light. Any error in HSE06's gap passes into these energies. This capture is at the level (0/−1), 1.64 eV above the valence-band top and 3.42 eV below the conduction-band bottom. That isn't among the levels above, since the state at a charge of 0 misses being stable by 0.01 eV where it comes nearest. In that state, with one unpaired electron and 69% of the atoms' spin on one N, it has 3 In at 2.09 to 2.49 Å and 1 Nb at 2.20 Å, where O had 3 In at 2.09 to 2.32 Å and 1 Nb at 2.16 Å. Stiff modes rule the phonons' mean energy, so the Huang–Rhys factor is a lower bound. The electron is taken from its band's edge, though by this method it first traps itself in this crystal, by 0.53 eV, which would lower the zero-phonon line by as much. In our tests in GaN, this method's emission peaks were 0.15 to 0.9 eV too low.", "The closed shell at a charge of +1 came out unstable beside a stable open one, from whose structure it wasn't started. So a lower form or spin of it may have been missed, and its energy and levels aren't settled.", "These numbers aren't settled, and are only for information. With the Fermi level at the valence-band top, the formation energy came out at 1.95 eV at a charge of +1.", "N₂ and O₂ are taken as no richer than at 1000 K and 1 bar, and all else is at 0 K. With the Fermi level near enough to the valence-band top, or less than 0.29 eV below the conduction-band bottom, its energy is below zero, so it would form until it had pushed the Fermi level back.", "By this method, the last hole at a charge of +3 is bound hardly more deeply, if at all, than one that traps itself in the perfect crystal, which gains 0.64 eV with its self-interaction avoided. So it may belong or pass to the host, and that charge may not be stable. Only the nearest neighbours are listed, so longer bonds may be left out. In such a compound of Nb, HSE06's gap may be too wide as well as too narrow, and the levels' depths err with it. The edges' error also passes into the formation energies of charged states, and of those with a shallow or localised carrier.", "With two or more holes, this defect may have a lower structure than the search found, since the atoms around it can then bond or move in more ways than were tried. So the values that this is likeliest to change aren't given, and the others are for the structures that were found.", "The remaining notes are on the crystal's structure and ground state.", "The crystal lies 45 meV per atom above another structure of this formula, a measured one (COD 1524100) in space group P2/c."]}, "run_times": {"this_property": ["Our DFT code, r²SCAN single point (12 atoms, 72 k-points): 7 s on 4 vCPUs (Intel Xeon).", "Our DFT code, HSE06 single point with band energies (12 atoms, 36 k-points, bands at 5 k-points): 40 s on 16 vCPUs (Intel Xeon).", "Our DFT code, r²SCAN single point with band energies (12 atoms, 135 k-points, bands at 4 k-points): 13 s on 4 vCPUs (Intel Xeon).", "Our DFT code, r²SCAN DFPT Γ-point phonons, permittivity and Born charges with their ground state (12 atoms, 72 k-points, further k-points of its own for the field's response): 22 s on 16 vCPUs (AMD EPYC).", "pydefect, finite-size charge corrections, 24 runs: 2 to 3 s each on 4 vCPUs, summing to 52 s.", "Our DFT code, r²SCAN single point, 6 runs (72 atoms, 1 k-point): from 39 s to 96 s (spin-polarised) on 4 vCPUs (Intel Xeon), summing to 5.3 min.", "Its runs, timed or not, include those on the perfect crystal, and any on an element, but not those behind its hull of competing phases."]}}